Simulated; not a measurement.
{"formula": "Sr2LuSbO6", "space_group": "C2/m", "property": "band gap", "method": {"name": "HSE06, without phonons or spin–orbit coupling, but for the values that name the coupling", "program": "dft", "known_error": "In our tests on crystals other than halides to which it gave 4 to 6 eV, HSE06 missed 14 measured band gaps by 0.4 eV on average, nearly always too narrow, and 28 edges of absorption by as much, either way."}, "notes": ["The change that spin–orbit coupling makes to the gap is from HSE06 made self-consistent with it.", "Coordinates of k are in the reciprocal axes of the conventional cell."], "values": {"band_gap_eV": 5.5, "gap_type": "indirect", "valence_top_at": "zone-boundary point k = (0, 0, 0.5)", "conduction_bottom_at": "Γ", "least_direct_gap_eV": 5.64, "least_direct_gap_at": "Γ", "band_gap_with_spin_orbit_eV": 5.48, "least_direct_gap_with_spin_orbit_eV": 5.64}, "structure": {"cell": {"a": 9.984, "b": 5.789, "c": 5.825, "beta": 125.23}, "sites": [["Sr", "4i", 0.2483, 0, 0.7396], ["Lu", "2a", 0, 0, 0], ["Sb", "2d", 0, 0.5, 0.5], ["O", "4i", 0.2629, 0, 0.1866], ["O", "8j", 0.0418, 0.2597, 0.3053]], "relaxed_in": "r²SCAN", "starting_structure": "a calculated one from the Alexandria database"}, "ground_state": {"method": "r²SCAN", "program": "dft", "energy_above_hull_meV_per_atom": 0, "band_gap_eV": 4.35, "band_gap_with_spin_orbit_eV": 4.22, "magnetic_order": "none"}, "run_times": {"this_property": ["HSE06 single point with band energies, 2 runs (10 atoms): 10 s (3×3×3 k-mesh, bands at 1 k-point) and 16 s (48 k-points, bands at 5 k-points) on 16 vCPUs (Intel Xeon).", "HSE06+SOC single point with band energies (10 atoms, 3×3×3 k-mesh, bands at 1 k-point): 54 s on 16 vCPUs (Intel Xeon).", "Together these used 21 vCPU-minutes."]}}